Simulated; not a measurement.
{"formula": "BaMn2As2", "space_group": "I4/mmm", "property": "surface energy and band edges", "of": {"face": "(1 0 1)", "termination": "half a plane of Ba, with Mn at 1.00 Å beneath it as cut"}, "method": {"name": "r²SCAN on a slab, with HSE06 for the band edges that are marked so", "program": "dft", "known_error": "Magnets with a gap are untested, and on ten faces of other crystals ionisation energies were on average 0.8 eV too low in r²SCAN and 0.4 eV off in HSE06, and up to 1.7 and 1.1 too low."}, "notes": ["The slab was started in the crystal's magnetic order, and no other was tried at the face.", "The moments are sizes, for each element's outermost atoms, however deep those lie. Each is within a sphere whose radius is about 0.4 of its atom's shortest bond, so a change in that bond at the face changes the value by that alone.", "The cut leaves half of one plane on each side, and a face that ends in a whole plane can have very different values.", "The cut breaks 13.6 Ba–As (3.50 Å), 6.8 Mn–As (2.55 Å) and 6.8 Mn–Mn (2.94 Å) bonds per nm², for the two new faces together.", "The slab's atoms weren't shaken in DFT, so any distortion that orders the orbitals at the face may have been missed. In our tests with a U on six faces whose ions have a choice of orbitals, shaking lowered two surface energies, by 12 and 23%.", "The slab is bare and stoichiometric. A learned potential (PET-OMat) chose its cut and starting positions, from which r²SCAN relaxed it, with its middle held. A reconstruction may have been missed.", "The remaining notes are on the crystal's structure and ground state.", "r²SCAN can choose the wrong magnetic order, or give one to a crystal that really has none."], "caution": "The crystal's structure or ground state is in some doubt; see the notes after the results.", "structure": {"cell": {"a": 4.162, "c": 13.491}, "sites": [["Ba", "2a", 0, 0, 0], ["Mn", "4d", 0, 0.5, 0.25], ["As", "4e", 0, 0, 0.3593]], "relaxed_in": "r²SCAN", "starting_structure": "a calculated one from the Materials Project", "slab": {"atoms": 60, "thickness_A": 23.9, "surface_cell": {"a": 7.36, "b": 8.32, "gamma": 73.6}}}, "values": {"surface_energy_J_per_m2": 0.88, "ionisation_energy_eV": 2.45, "electron_affinity_eV": 1.86, "ionisation_energy_hse06_eV": 2.75, "electron_affinity_hse06_eV": 1.7, "gap_at_face_eV": 0.59, "tensile_surface_stress_averaged_over_directions_N_per_m": -0.3, "outer_atoms_move_out_from_slab_middle_A": {"Ba": -0.43}, "moment_within_spheres_of_topmost_atoms_μB": {"Mn": 4.0}, "their_moment_within_spheres_in_the_crystal_μB": {"Mn": 3.94}}, "ground_state": {"method": "r²SCAN", "program": "dft", "energy_above_hull_meV_per_atom": 0, "magnetic_order": "antiferromagnetic"}, "notes_on_the_results": {"notes": ["Another cut of this face gives 0.88 J/m².", "The remaining notes are on the crystal's structure and ground state.", "Without a U, the gap in r²SCAN of a compound with moments on an open d shell can be several times too narrow."]}, "run_times": {"this_property": ["The learned potential PET-OMat, first guess at the structure, which DFT may not use (5 atoms): 11 s on 4 vCPUs (AMD EPYC).", "The learned potential PET-OMat, screening and relaxations of candidate slabs, 3 runs (at most 96 atoms): from 32 s (1 face) to 1.8 min (12 faces) on 16 vCPUs, summing to 3.0 min.", "r²SCAN relaxation in a fixed cell, 8 runs (spin-polarised, cell with vacuum): from 36 s (20 atoms, 16 k-points, 5 steps) to 2.7 min (60 atoms, 9 k-points, 4 steps) on 16 vCPUs (AMD EPYC), summing to 11 min.", "r²SCAN single point, 6 runs (spin-polarised): from 27 s (10 atoms, 5×5×5 k-mesh) to 58 s (20 atoms, 8 k-points, cell with vacuum) on 4 vCPUs (AMD EPYC), summing to 4.0 min.", "r²SCAN single point, 10 runs (spin-polarised): from 19 s (10 atoms, 144 k-points) to 3.0 min (60 atoms, 16 k-points, cell with vacuum) on 16 vCPUs (AMD EPYC), summing to 10 min.", "r²SCAN single point with band energies, 4 runs (spin-polarised, cell with vacuum): from 80 s (30 atoms, 25 k-points, bands at 28 k-points) to 6.1 min (60 atoms, 16 k-points, bands at 20 k-points) on 16 vCPUs (AMD EPYC), summing to 12 min.", "r²SCAN single point with band energies, 2 runs (5 atoms, bands at 1 k-point, spin-polarised): 12 s (75 k-points) and 15 s (147 k-points) on 4 vCPUs (AMD EPYC).", "HSE06 single point with band energies, 2 runs (5 atoms, 75 k-points, bands at 2 k-points, spin-polarised): 31 s each on 16 vCPUs (AMD EPYC).", "HSE06 single point, 4 runs (spin-polarised): from 39 s (5 atoms, 75 k-points) to 39 min (20 atoms, 16 k-points, cell with vacuum) on 16 vCPUs (AMD EPYC), summing to 92 min.", "HSE06 single point (40 atoms, 6 k-points, spin-polarised, cell with vacuum): 59 min on 32 vCPUs (AMD EPYC).", "Together these used 66 vCPU-hours.", "These runs were for 4 cuts of its faces together."]}}